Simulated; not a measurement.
{"formula": "KCrVCl6", "space_group": "P-31c", "property": "magnetic ground state among collinear orders", "method": {"name": "r²SCAN+U+rVV10 (U = 1 eV on Cr and 1 eV on V)", "program": "dft", "known_error": "On oxides and halides with a U in our tests, it told rightly whether a magnet has a net moment or is an antiferromagnet in 158 of 184, missed measured ordered moments by 0.3 μB on average, and gave an order to 10 of 11 that really have none. Its competing phases and elements may have used any of our builds. Put on one zero, their energies agreed within 0.13 meV per atom in nine of ten, but about one magnetic run in fifty ended in another state."}, "notes": ["The moments are spins alone, and a site's is that within a sphere whose radius is about 0.4 of its atom's shortest bond.", "In our tests on five chlorides and bromides, the gap in r²SCAN with a U was up to 1.5 eV too narrow."], "caution": "Some of these results are doubtful; see the notes after them.", "values": {"magnetic_order": "ferromagnetic", "kind_of_order_is_decided_in_this_method": false, "net_moment_μB_per_formula_unit": 6.0, "magnetisation_T": 0.3, "site_moments_μB": {"Cr": 2.82, "V": 2.45}, "list_of_orders": [{"order": "parallel spins", "energy_meV_per_magnetic_atom": 0}, {"order": "spins opposed in none of the Cr–V pairs at 3.62 Å and half at 6.84 Å", "energy_meV_per_magnetic_atom": 0.0}, {"order": "spins opposed in none of the Cr–V pairs at 3.62 Å and all at 6.84 Å", "energy_meV_per_magnetic_atom": 0.1}, {"order": "spins opposed in 1/3 of the Cr–V pairs at 3.62 Å and none at 6.84 Å", "energy_meV_per_magnetic_atom": 8.4}, {"order": "spins opposed in all of the Cr–V pairs at 3.62 Å and none at 6.84 Å", "energy_meV_per_magnetic_atom": 25}, {"order": "Cr opposed to V (spins opposed in all of the Cr–V pairs at 3.62 Å and all at 6.84 Å)", "energy_meV_per_magnetic_atom": 25}]}, "structure": {"cell": {"a": 6.268, "c": 13.672}, "sites": [["K", "2b", 0, 0, 0], ["Cr", "2c", "1/3", "2/3", 0.25], ["V", "2d", "2/3", "1/3", 0.25], ["Cl", "12i", 0.0134, 0.3699, 0.1504]], "relaxed_in": "r²SCAN+U+rVV10 (U = 1 eV on Cr and 1 eV on V)", "starting_structure": "a calculated one from the Alexandria database"}, "ground_state": {"method": "r²SCAN+U+rVV10", "program": "dft", "energy_above_hull_meV_per_atom": 12}, "notes_on_the_results": {"notes": ["By their coarse meshes of k-points, the list's energies can be several meV off.", "The magnetic order is undecided, since the lowest states are too close to rank with confidence. One of them has opposed spins and no net moment, and the values are for another.", "This is the lowest state found from 15 collinear starts. The list's distances and energies, per Cr or V atom, are from rougher runs with fewer k-points, on the structure relaxed from parallel spins. The list leaves out further states, from +8.4 up."]}}